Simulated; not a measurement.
{"formula": "Zr2Co6B", "space_group": "Fm-3m", "property": "surface energy and work function", "of": {"face": "(1 1 0)", "termination": "2 Co, with Zr2Co2B at 1.27 Å beneath it as cut"}, "method": {"name": "r²SCAN on a slab", "program": "dft", "known_error": "In our r²SCAN tests on four faces of Fe and Ni, work functions were 0.25 to 1.0 eV too low, and Fe's mean surface energy matched measurement; other magnets' are untested."}, "notes": ["Those differ slightly, which adds to the error of any difference between the runs, and can by itself fail a check.", "The slab was started in the crystal's magnetic order, and no other was tried at the face.", "The surface stress is rough: in our test on one face of a metal, it went from 0.8 to 1.9 N/m with the mesh and the thickness.", "The moments are sizes, for each element's outermost atoms, however deep those lie. Each is within a sphere whose radius is about 0.4 of its atom's shortest bond, so a change in that bond at the face changes the value by that alone.", "The cut parts a slightly buckled plane of atoms, and a face that ends in the whole plane can have very different values.", "The cut breaks 30.0 Co–Co (2.77 Å), 30.0 Zr–Co (2.66 Å) and 10.0 Co–B (1.96 Å) bonds per nm², for the two new faces together.", "The slab is bare and stoichiometric. A learned potential (PET-OMat) chose its cut and starting positions, from which r²SCAN relaxed it. A reconstruction may have been missed, and no other thickness was tried.", "The remaining notes are on the crystal's structure and ground state.", "r²SCAN puts the magnetic metals Cr, Fe and Co too low in energy beside many of their compounds, so one that has been made can seem unstable, most of all where that element is among its competing phases.", "r²SCAN can give a metal moments that are too large, or that the real one lacks, and can choose the wrong order."], "structure": {"cell": {"a": 7.522}, "sites": [["Zr", "8c", 0.25, 0.25, 0.25], ["Co", "24e", 0.2607, 0, 0], ["B", "4a", 0, 0, 0]], "relaxed_in": "r²SCAN", "starting_structure": "a calculated one, made by putting other elements into a structure from the Materials Project or the Crystallography Open Database and relaxing it with the learned potential PET-OMat", "slab": {"atoms": 36, "thickness_A": 10.6, "surface_cell": {"a": 5.32, "b": 7.52, "gamma": 90.0}}}, "values": {"surface_energy_J_per_m2": 2.68, "work_function_eV": 4.42, "tensile_surface_stress_averaged_over_directions_N_per_m": 2.7, "outer_atoms_move_out_from_slab_middle_A": {"Co": -0.12}, "moment_within_spheres_of_topmost_atoms_μB": {"Co": 1.8}, "their_moment_within_spheres_in_the_crystal_μB": {"Co": 0.71}}, "ground_state": {"method": "r²SCAN", "program": "dft", "energy_above_hull_meV_per_atom": 87, "magnetic_order": "ferromagnetic"}, "run_times": {"this_property": ["The learned potential PET-OMat, first guess at the structure, which DFT may not use (9 atoms): 8 s on 4 vCPUs (AMD EPYC).", "The learned potential PET-OMat, screening and relaxations of candidate slabs, 3 runs (at most 96 atoms): from 36 s (1 face) to 74 s (7 faces) on 16 vCPUs, summing to 2.5 min.", "r²SCAN relaxation in a fixed cell (27 atoms, 49 k-points, spin-polarised, cell with vacuum, 6 steps): 5 s on one H100 GPU.", "r²SCAN relaxation in a fixed cell (27 atoms, 49 k-points, spin-polarised, cell with vacuum, 5 steps): 2.7 min on 4 vCPUs (Intel Xeon 6975P-C).", "r²SCAN single point (27 atoms, 121 k-points, spin-polarised, cell with vacuum): 5.8 min on 4 vCPUs (Intel Xeon Platinum 8488C).", "r²SCAN single point, 3 runs (spin-polarised): from 1.7 min (9 atoms, 2,178 k-points) to 7.7 min (27 atoms, 121 k-points, cell with vacuum) on 4 vCPUs (Intel Xeon), summing to 12 min.", "r²SCAN single point (9 atoms, 2,200 k-points, spin-polarised): 6 s on one H100 GPU.", "r²SCAN relaxation in a fixed cell, 2 runs (spin-polarised, cell with vacuum, 6 steps): 2.5 min (36 atoms, 35 k-points) and 4.3 min (54 atoms, 28 k-points) on 16 vCPUs.", "r²SCAN single point, 3 runs (spin-polarised): from 3.4 min (18 atoms, 1,188 k-points) to 4.1 min (36 atoms, 88 k-points, cell with vacuum) on 16 vCPUs, summing to 11 min.", "Together these used 6.8 vCPU-hours and 11 s of an H100.", "These runs were for 4 cuts of its faces together."]}}